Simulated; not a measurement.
{"formula": "C14H10ClN3S2", "space_group": "P2_1", "property": "band gap", "method": {"name": "HSE06, without phonons or spin–orbit coupling, but for the values that name the coupling", "program": "dft", "known_error": ""}, "notes": ["Coordinates of k are in the reciprocal axes of the conventional cell."], "structure": {"cell": {"a": 5.589, "b": 9.035, "c": 13.272, "beta": 95.84}, "sites": [["C", "2a", -0.0082, 0, 0.0274], ["C", "2a", 0.0665, 0.5189, 0.0759], ["C", "2a", 0.0502, 0.8811, 0.2433], ["C", "2a", 0.0692, 0.9505, 0.8554], ["C", "2a", 0.1854, 0.9118, 0.0651], ["C", "2a", 0.2542, 0.8961, 0.1768], ["C", "2a", 0.2647, 0.8639, 0.8908], ["C", "2a", 0.2708, 0.6948, 0.6029], ["C", "2a", 0.3152, 0.1619, 0.5688], ["C", "2a", 0.3215, 0.8458, -0.0056], ["C", "2a", 0.3614, 0.5221, 0.398], ["C", "2a", 0.3946, 0.0316, 0.3483], ["C", "2a", 0.4607, 0.6036, 0.578], ["C", "2a", 0.4705, 0.5496, 0.3122], ["H", "2a", -0.0321, 0.7713, 0.2386], ["H", "2a", 0.0282, 0.9649, 0.7744], ["H", "2a", 0.0896, 0.4644, 0.7731], ["H", "2a", 0.1142, 0.556, 0.9202], ["H", "2a", 0.2192, 0.5872, 0.102], ["H", "2a", 0.1802, 0.2254, 0.5235], ["H", "2a", 0.2028, 0.4601, 0.4116], ["H", "2a", 0.3738, 0.8111, 0.8385], ["H", "2a", 0.381, 0.8051, 0.1923], ["H", "2a", 0.419, 0.5091, 0.2367], ["N", "2a", 0.1117, 0.7684, 0.6229], ["N", "2a", 0.3288, 0.1367, 0.6665], ["N", "2a", 0.4979, 0.0936, 0.5255], ["S", "2a", 0.1763, 0.9048, 0.374], ["S", "2a", 0.4189, 0.0645, 0.2213], ["Cl", "2a", 0.4286, 0.238, 0.9658]], "relaxed_in": "r²SCAN+rVV10", "starting_structure": "a measured one from the Crystallography Open Database"}, "values": {"band_gap_eV": 3.84, "gap_type": "direct", "valence_top_at": "zone-boundary point k = (0.5, 0, 0)", "conduction_bottom_at": "zone-boundary point k = (0.5, 0, 0)", "least_direct_gap_eV": 3.84, "band_gap_with_spin_orbit_eV": 3.84}, "ground_state": {"method": "r²SCAN+rVV10", "program": "dft", "energy_above_hull_meV_per_atom": 318, "band_gap_eV": 3.06, "magnetic_order": "none"}, "notes_on_the_results": {"notes": ["The valence bands are as high at a point near k = (0.42, 0, −0.58), to within 0.01 eV.", "Spin–orbit coupling doesn't change the gap in r²SCAN on this structure, and so is taken not to change HSE06's.", "The remaining notes are on the crystal's structure and ground state.", "Its volume ends 6% smaller than in the measured structure from which it began. The calculation leaves out thermal and zero-point expansion."]}, "run_times": {"this_property": ["HSE06 single point with band energies (60 atoms, 8 k-points, bands at 7 k-points): 28 s on 32 vCPUs (Intel Xeon).", "r²SCAN single point, 2 runs (60 atoms): 13 s (16 k-points) and 17 s (60 k-points) on 16 vCPUs (Intel Xeon).", "r²SCAN single point with band energies, 3 runs (60 atoms, 16 k-points): from 14 s (bands at 20 k-points) to 49 s (bands at 64 k-points) on 16 vCPUs (Intel Xeon), summing to 87 s.", "r²SCAN+SOC single point with band energies (60 atoms, 16 k-points, with a search for the band edges over many further k-points): 5.3 min on 16 vCPUs (Intel Xeon).", "Together these used 2.2 vCPU-hours.", "Of these, the runs added for a study of the band edges with spin–orbit coupling (methods run: r²SCAN, r²SCAN+SOC) used 1.9 vCPU-hours.", "A calculation may also rest on runs that weren't added for it."]}}